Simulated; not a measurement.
{"formula": "Li4PaHf3S8", "space_group": "R-3m", "property": "band gap", "method": {"name": "HSE06, without phonons or spin–orbit coupling", "program": "dft", "known_error": "In our tests HSE06 left no gap in two magnets that are measured to have one of about 1 eV or more."}, "notes": ["The calculation keeps the crystal's symmetry, so it could miss a gap that needs orbitals or charges to order, or atoms to pair.", "The remaining notes are on the crystal's structure and ground state.", "Few compounds of Pa have been made, so a missing competing phase is likelier than usual.", "A partly filled 5f shell has several states in r²SCAN, and a calculation can end in one that is up to 0.1 eV per atom above the lowest, with another gap and another ranking of the magnetic orders. In our tests, r²SCAN's volumes for metals with moments on uranium, plutonium or americium ran from 6% too small to 15% too large.", "The ground state's moments on protactinium are the spins alone, without the orbital moments that spin–orbit coupling brings. The real moments on protactinium, and their order, may be quite different, and in many such metals they vanish.", "DFT can miss strong correlation in the 5f bands of protactinium, so the real states at the Fermi level may be quite different.", "r²SCAN can give a metal moments that are too large, or that the real one lacks, and can choose the wrong order."], "values": {"band_gap_eV": 0.0, "sizes_of_the_largest_moments_within_atomic_spheres_μB": {"Pa": 0.66}}, "structure": {"cell": {"a": 7.264, "c": 18.937}, "sites": [["Li", "3a", 0, 0, 0], ["Li", "9e", 0.5, 0, 0], ["Pa", "3b", 0, 0, 0.5], ["Hf", "9d", 0.5, 0, 0.5], ["S", "6c", 0, 0, 0.2469], ["S", "18h", 0.1596, 0.8404, 0.0823]], "relaxed_in": "r²SCAN", "starting_structure": "a calculated one from the Alexandria database"}, "ground_state": {"method": "r²SCAN", "program": "dft", "energy_above_hull_meV_per_atom": 50, "band_gap_eV": 0.0, "band_gap_with_spin_orbit_eV": 0.0, "magnetic_order": "antiferromagnetic"}, "run_times": {"this_property": ["HSE06 single point with band energies, 2 runs (32 atoms, 32 k-points, bands at 3 k-points, spin-polarised): 8.2 to 59 min each on 32 vCPUs (Intel Xeon).", "PBEsol+U single point, 7 runs (32 atoms, 4 k-points, spin-polarised): 22 s to 1.8 min each on 4 vCPUs (Intel Xeon), summing to 7.0 min.", "PBEsol+U search for the lowest filling of the orbitals (32 atoms, 4 k-points, spin-polarised, light settings): 3.6 min on 4 vCPUs (Intel Xeon).", "Together these used 36 vCPU-hours."]}}